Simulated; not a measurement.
{"formula": "InSeS", "space_group": "P2_1/c", "property": "Seebeck coefficient against doping and temperature", "of": {"carriers": "holes"}, "method": {"name": "Boltzmann equation at a constant relaxation time, on r²SCAN's bands with spin–orbit coupling and without rVV10", "program": "The DFT code and BoltzTraP2 26.3.1", "known_error": "In our only tests with gaps over 1 eV in r²SCAN, on three oxides and TiCoSb, whose gaps reach 2.2 eV, it fell short of all 14 measured coefficients, typically by a third. Our checks add no k-points between the lines that a note describes, so a value can occasionally be off by several times what they show, above all where many bands cross near an edge, as in a supercell."}, "notes": ["Each mass is that of one parabolic band with as many holes and the same conductivity or Seebeck coefficient.", "The values without an axis are for grains of all orientations side by side. In so low a symmetry the axes are the conductivity's principal ones, which are found anew at each doping and temperature.", "While one sign of carrier conducts, the coefficient depends on how the relaxation time changes with energy, and not on its length. The second set of values has scattering in proportion to the density of states, which in doped crystals missed measurements by more, nearly always falling short, and sometimes had the wrong sign.", "Doping only moves the Fermi level in the static crystal's bands, which is crude at 10²¹ per cm³. Phonon drag and polarons are left out, and whether the crystal can be so doped or so heated isn't calculated.", "The remaining notes are on the crystal's structure and ground state.", "The gap in r²SCAN+rVV10 is typically 20 to 30% too narrow, by our tests."], "caution": "Some of these results are doubtful; see the notes after them.", "values": {"net_doping_per_cm3": [1e+18, 1e+19, 1e+20, 1e+21], "seebeck_coefficient_microvolt_per_K": {"300 K": [583, 385, 192, 70], "600 K": [679, 481, 286, 125], "900 K": [738, 540, 344, 164]}, "seebeck_coefficient_with_scattering_by_density_of_states_microvolt_per_K": {"300 K": [547, 349, 154, 11], "600 K": [620, 422, 226, 63], "900 K": [673, 476, 280, 104]}, "seebeck_coefficient_by_axis_microvolt_per_K": {"best conducting": {"300 K": [576, 378, 185, 62], "600 K": [668, 470, 275, 115], "900 K": [725, 527, 331, 151]}, "second": {"300 K": [636, 437, 242, 98], "600 K": [728, 530, 333, 147], "900 K": [768, 572, 374, 179]}, "third": {"300 K": [593, 395, 200, 71], "600 K": [697, 499, 305, 158], "900 K": [786, 589, 394, 226]}}, "conductivity_over_relaxation_time_1e18_per_ohm_m_s": {"300 K": [0.025, 0.25, 2.4, 16], "600 K": [0.019, 0.19, 1.9, 15], "900 K": [0.016, 0.16, 1.5, 13]}, "conductivity_over_relaxation_time_by_axis_1e18_per_ohm_m_s": {"best conducting": {"300 K": [0.063, 0.63, 5.9, 35], "600 K": [0.045, 0.45, 4.3, 32], "900 K": [0.035, 0.34, 3.4, 28]}, "second": {"300 K": [0.0074, 0.075, 0.8, 10], "600 K": [0.0088, 0.088, 0.9, 9.4], "900 K": [0.0087, 0.087, 0.87, 8.5]}, "third": {"300 K": [0.0048, 0.048, 0.47, 3.2], "600 K": [0.004, 0.04, 0.39, 3.4], "900 K": [0.0038, 0.038, 0.38, 3.6]}}, "undoped_seebeck_coefficient_microvolt_per_K": {"900 K": -373}, "undoped_seebeck_coefficient_with_scattering_by_density_of_states_microvolt_per_K": {"900 K": -711}, "undoped_seebeck_coefficient_by_axis_microvolt_per_K": {"best conducting": {"900 K": -458}, "second": {"900 K": -181}, "third": {"900 K": -659}}, "undoped_conductivity_over_relaxation_time_1e18_per_ohm_m_s": {"900 K": 0.00055}, "undoped_conductivity_over_relaxation_time_by_axis_1e18_per_ohm_m_s": {"best conducting": {"900 K": 0.00076}, "second": {"900 K": 0.00067}, "third": {"900 K": 0.00022}}, "undoped_carriers_of_each_sign_per_cm3": {"900 K": 1.1e+16}, "fermi_level_below_the_valence_band_top_eV": {"300 K": [-0.12, -0.06, 0.01, 0.14], "600 K": [-0.29, -0.17, -0.05, 0.11], "900 K": [-0.49, -0.32, -0.13, 0.08]}, "conductivity_mass_in_electron_masses": {"300 K": [1.1, 1.1, 1.2, 1.8], "600 K": [1.5, 1.5, 1.5, 1.9], "900 K": [1.8, 1.8, 1.8, 2.1]}, "seebeck_mass_in_electron_masses": {"300 K": [2.0, 2.0, 1.9, 2.4], "600 K": [2.1, 2.1, 2.1, 2.4], "900 K": [2.2, 2.2, 2.2, 2.3]}, "highest_power_factor_over_relaxation_time_1e10_W_per_m_K2_s": {"300 K": 9.0, "600 K": 23, "900 K": 36}, "doping_at_that_power_factor_per_cm3": {"300 K": 1e+20, "600 K": 8e+20, "900 K": 1e+21}, "seebeck_coefficient_at_that_power_factor_microvolt_per_K": {"300 K": 163, "600 K": 136, "900 K": 164}, "gap_of_these_bands_eV": 1.6}, "structure": {"cell": {"a": 5.402, "b": 8.576, "c": 6.69, "beta": 91.77}, "sites": [["In", "4e", 0.0271, 0.0781, 0.2452], ["Se", "4e", 0.3508, 0.5966, 0.5383], ["S", "4e", 0.1678, 0.1604, 0.5877]], "relaxed_in": "r²SCAN+rVV10", "starting_structure": "a calculated one from the Alexandria database"}, "ground_state": {"method": "r²SCAN+rVV10", "program": "dft", "energy_above_hull_meV_per_atom": 94, "magnetic_order": "none"}, "notes_on_the_results": {"notes": ["The bands have a gap of 1.60 eV, against a gap of 1.63 eV without spin–orbit coupling.", "Within 0.3 eV of their top, the valence bands have maxima at the zone-boundary point k = (0.5, 0, 0) (one valley). Here k is in the reciprocal axes of the conventional cell. Valleys with a barrier of under 15 meV between them count as one. Where two bands cross, the interpolation can make the crossing look like a valley.", "The sums count the calculated bands' states within 1.2 eV of the band edges, with BoltzTraP2's limit on the Fermi function's argument (fd._FD_XMAX) set to 60. For the second set, our script finds the mean squared velocity at each energy in bins of 0.005 meV, on up to eight randomly shifted k-meshes.", "BoltzTraP2 interpolated the bands from 780 k-points that symmetry leaves distinct, and misses further points near the edges by about 1 meV. The crystal's lattice planes lie up to 8.6 Å apart, so each k-point near a band edge was put on a line of 12 across the zone, at right angles to those planes. As a check, the sums were repeated with lines of half as many, and with a Fourier series that is smoother from one line to the next, each time with other random shifts. That changes the given tables of Seebeck coefficients and conductivities by 5% or less, with a coefficient's size taken as at least 86 μV/K and at most 500.", "The undoped values hang on the gap, and the coefficient above all on the assumption that electrons and holes have the same relaxation time. At 900 K they hold only for a perfect crystal, since a real one's defects can outnumber so few carriers. At 300 and 600 K so few carriers cross the gap that they aren't given.", "The highest power factor is sought among the dopings of 10¹⁷ to 10²¹ per cm³ that give the coefficient the carriers' own sign, and leave the Fermi level within 0.5 eV of the gap. At 900 K it is still rising at one of those limits."]}, "run_times": {"this_property": ["r²SCAN single point, 2 runs (12 atoms): 12 s (36 k-points) and 23 s (120 k-points) on 4 vCPUs (AMD EPYC).", "r²SCAN single point with band energies (12 atoms, 36 k-points, bands at 100 k-points): 11 s on 16 vCPUs (AMD EPYC).", "r²SCAN single point with band energies, 2 runs (12 atoms, 36 k-points): 15 s (bands at 15 k-points) and 19 s (bands at 30 k-points) on 4 vCPUs (AMD EPYC).", "r²SCAN+SOC single point with band energies, 3 runs (12 atoms, 36 k-points): from 21 s (bands at 42 k-points) to 81 s (bands at 219 k-points) on 16 vCPUs (AMD EPYC), summing to 2.6 min.", "r²SCAN+SOC single point with band energies, 2 runs (12 atoms, 36 k-points): 67 s (bands at 196 k-points) and 80 s (bands at 195 k-points) on 16 vCPUs (Intel Xeon).", "BoltzTraP2, band interpolation and Boltzmann transport, 3 runs (12 atoms, 12 bands): from 13 s (780 irreducible k-points) to 20 s (579 irreducible k-points) on 4 vCPUs (Intel Xeon), summing to 46 s.", "BoltzTraP2, band interpolation and search for valleys (12 atoms, 12 bands, 395 irreducible k-points): 4 s on 4 vCPUs (AMD EPYC).", "Together these used 92 vCPU-minutes."]}}